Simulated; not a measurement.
{"material": "amorphous Si₀.₇In₀.₃O₁.₈₅ on monolayer MoS₂", "family": "amorphous insulators on monolayer channels", "design": {"channel": "MoS2", "host": "Si", "guest": "In", "share": 0.3, "nitrogen": 0}, "what": "one periodic stack of amorphous Si₀.₇In₀.₃O₁.₈₅ and monolayer MoS₂, with two interfaces", "formula": "In14Mo12H8O89S24Si32", "method": "A stack is periodic, with one perfect trigonal prismatic sheet of 12 formula units between the two faces of a film of the insulator. The film was melted and quenched alone by the learned potential PET-MAD, with every mass set to 25 u, and four hydrogens on each face, which extra anions balance (two H₂O in an oxide). Restraints kept it within 21 Å, the anions apart, and each hydrogen on an anion near its face. That potential, with D3's dispersion, laid the sheet on the film and set the stack's height. Then r²SCAN+rVV10 relaxed its atoms for up to about eight steps at Γ, and r²SCAN at one other k-point lined up the sheet and the film's middle by the potentials at their atoms. The insulator's edges are medians over 6 cells of the glass alone, which PET-MAD quenched and r²SCAN relaxed. They are from PBE0 with 1/ε∞ of exact exchange, in one snapshot of PET-MAD's zero-point and 300 K vibrations. The sheet is cut from the 2H crystal, as r²SCAN+rVV10 relaxes that. Its edges are the free sheet's in HSE06, each moved as spin–orbit coupling moves r²SCAN's. The code is our DFT code, but for the crystal, the spin–orbit shifts and the glass's ε∞, which are VASP's.", "check_against_measurements": {"summary": "This method failed its check, against 20 barriers for holes by photoemission on MoS₂ and WS₂ of one or more layers. A change of insulator was 1.31 eV off (root mean square), where 0.5 was allowed and predicting no change gives 1.28. The values were 1.0 eV off, and the worst, one each of TiO₂ and ZnO, 2.5 eV. Three changes of channel on silica were 0.95 eV off, against 0.57. Six conduction edges by internal photoemission were from 0.4 eV too low to 1.4 eV too high. These figures are from before hydrogen was tethered to the anions in the melt. The channel's gap, which the barrier for electrons subtracts, is unchecked, as are the density, the permittivity and the bonds.", "properties": {}}, "caveats": ["The barriers rest on the dipoles of the film's faces, which the potential and the assumed amount of hydrogen set, and the standard errors leave that out. The potential feels no long-range field, and nothing keeps a film unpolarised. So a stack's barriers are for the film's middle, between faces whose own can differ by 2 eV. An insulator that is grown on a sheet may meet it quite differently, and its screening of the sheet's gap isn't included.", "A stack has a gap if r²SCAN gives it over 0.3 eV at its one k-point. The others are averaged in, and the mean is unsound if they are the majority.", "By our own rule, a cell is partly crystallised if its cations' strongest Bragg peak is over half a perfect crystal's. Glassy ones have 0.15 to 0.4 of it, and some lie between.", "The hybrid's gaps of these glasses can miss those of real films by about 2 eV either way. Silica's is 9.9 eV against a measured 8.9 (Afanas'ev and Stesmans, 2000).", "The quick quench leaves defects in some films, such as molecules of water, or silicon with under four anions."], "against_photoemission": "This very pair wasn't compared. In the check's SiO₂ on monolayer MoS₂, the insulator's conduction edge over the channel's valence edge is 1.41 eV above one group's measured value. In the check's SiO₂ on multilayer MoS₂, the insulator's conduction edge over the channel's valence edge is 0.97 eV above one group's measured value. This design may miss by another amount.", "this_stack": {"electron_barrier_ev": 0.76, "hole_barrier_ev": 3.528, "r2scan_gap_at_one_k_point_ev": 1.558}, "mean_of_all_stacks": {"electron_barrier_ev": 0.932, "hole_barrier_ev": 3.357, "percent_with_a_gap": 100.0}, "partly_crystallised": false, "strongest_bragg_peak_of_the_cations": 0.198, "closest_pair_across_without_hydrogen": {"atoms": "S–O", "angstrom": 3.12}, "hydrogens_on_no_anion": 0, "oxygens_with_two_or_more_hydrogens": 0, "silicons_with_under_four_anions": 0, "quench_ps": 13.8, "structure_from_learned_potential": {"lattice_angstrom": [[11.0, 0.0, 0.0], [-5.5, 9.526, 0.0], [0.0, 0.0, 27.69]], "sites_fractional": [["Mo", 0.1806, 0.6686, 0.0644], ["S", 0.8473, 0.3356, 0.0085], ["S", 0.8476, 0.3357, 0.121], ["Mo", 0.3464, 0.0022, 0.0646], ["S", 0.014, 0.6692, 0.0086], ["S", 0.0153, 0.6693, 0.1209], ["Mo", 0.182, 0.1687, 0.0649], ["S", 0.8474, 0.8346, 0.0093], ["S", 0.8483, 0.8354, 0.1215], ["Mo", 0.347, 0.5019, 0.0649], ["S", 0.0147, 0.169, 0.0092], ["S", 0.0164, 0.1712, 0.1204], ["Mo", 0.5131, 0.8351, 0.0648], ["S", 0.181, 0.5021, 0.0085], ["S", 0.1806, 0.5029, 0.1208], ["Mo", 0.5136, 0.336, 0.065], ["S", 0.1802, 0.0019, 0.0086], ["S", 0.1811, 0.0024, 0.121], ["Mo", 0.6812, 0.6691, 0.0653], ["S", 0.3477, 0.3358, 0.0087], ["S", 0.3475, 0.3362, 0.1213], ["Mo", 0.8475, 0.0015, 0.0652], ["S", 0.5148, 0.669, 0.0089], ["S", 0.5136, 0.6691, 0.1211], ["Mo", 0.6804, 0.1693, 0.0647], ["S", 0.3473, 0.8359, 0.0084], ["S", 0.3462, 0.8356, 0.1208], ["Mo", 0.8476, 0.5023, 0.0649], ["S", 0.5136, 0.1694, 0.0086], ["S", 0.5131, 0.1691, 0.1208], ["Mo", 0.0145, 0.8358, 0.065], ["S", 0.6807, 0.5029, 0.009], ["S", 0.6807, 0.5024, 0.1212], ["Mo", 0.0144, 0.3366, 0.0646], ["S", 0.6809, 0.0022, 0.0093], ["S", 0.6787, 0.0024, 0.1208], ["Si", 0.93, 0.4327, 0.4782], ["O", 0.4552, 0.3166, 0.5648], ["Si", 0.5627, 0.4847, 0.3253], ["O", 0.3749, 0.2364, 0.6937], ["O", 0.8328, 0.9485, 0.4805], ["In", 0.4817, 0.3534, 0.635], ["In", 0.0336, 0.4606, 0.6716], ["Si", 0.6314, 0.9294, 0.7825], ["O", 0.7674, 0.3038, 0.3478], ["O", 0.7777, 0.5176, 0.3977], ["O", 0.7428, 0.6518, 0.7827], ["Si", 0.0902, 0.7728, 0.3368], ["O", 0.0721, 0.6203, 0.3521], ["O", 0.1401, 0.8769, 0.3816], ["O", 0.3108, 0.7431, 0.8616], ["O", 0.1686, 0.3174, 0.2788], ["O", 0.0928, 0.5324, 0.4876], ["O", 0.9928, 0.7592, 0.8289], ["O", 0.8995, 0.6211, 0.2278], ["O", 0.7413, 0.2952, 0.8134], ["Si", 0.8941, 0.9981, 0.7271], ["O", 0.8354, 0.9788, 0.9143], ["Si", 0.1306, 0.7729, 0.7179], ["Si", 0.4171, 0.7622, 0.4844], ["O", 0.306, 0.7987, 0.4637], ["Si", 0.9117, 0.7632, 0.7811], ["O", 0.2127, 0.2903, 0.7919], ["O", 0.1237, 0.5358, 0.2667], ["O", 0.3239, 0.6353, 0.3311], ["O", 0.1155, 0.6934, 0.6652], ["O", 0.2156, 0.8016, 0.2972], ["O", 0.4471, 0.9496, 0.5852], ["O", 0.9338, 0.917, 0.7674], ["In", 0.3322, 0.7455, 0.6016], ["Si", 0.7976, 0.9891, 0.3539], ["In", 0.1369, 0.697, 0.826], ["O", 0.6371, 0.5689, 0.4664], ["O", 0.2097, 0.9383, 0.7156], ["O", 0.1459, 0.7125, 0.5751], ["In", 0.7936, 0.3001, 0.5892], ["O", 0.9542, 0.7644, 0.3122], ["O", 0.5587, 0.9062, 0.5014], ["O", 0.2384, 0.1421, 0.313], ["O", 0.6563, 0.4695, 0.7089], ["O", 0.209, 0.139, 0.5283], ["O", 0.0614, 0.0165, 0.2373], ["Si", 0.9018, 0.9652, 0.2522], ["Si", 0.7092, 0.3556, 0.6976], ["O", 0.4483, 0.676, 0.4422], ["Si", 0.5537, 0.012, 0.5414], ["O", 0.1743, 0.4419, 0.7221], ["O", 0.9328, 0.9546, 0.6735], ["O", 0.0025, 0.3409, 0.795], ["In", 0.1895, 0.0715, 0.6685], ["O", 0.3518, 0.0531, 0.4314], ["O", 0.6344, 0.9223, 0.3419], ["In", 0.1622, 0.8586, 0.4571], ["O", 0.7136, 0.8157, 0.616], ["O", 0.8649, 0.2086, 0.8742], ["In", 0.3645, 0.6332, 0.7334], ["O", 0.5554, 0.5851, 0.367], ["In", 0.877, 0.1064, 0.5235], ["O", 0.8322, 0.0316, 0.2156], ["O", 0.3189, 0.4035, 0.4986], ["O", 0.8902, 0.0213, 0.3052], ["O", 0.9245, 0.7482, 0.6196], ["O", 0.9204, 0.5071, 0.6131], ["O", 0.7379, 0.9739, 0.7357], ["Si", 0.7841, 0.5919, 0.4497], ["O", 0.9702, 0.7105, 0.7363], ["Si", 0.8801, 0.8697, 0.6208], ["O", 0.8053, 0.7955, 0.2469], ["O", 0.9646, 0.9801, 0.577], ["Si", 0.1012, 0.3067, 0.7608], ["Si", 0.4871, 0.1688, 0.4602], ["Si", 0.5929, 0.1874, 0.7865], ["O", 0.9663, 0.4882, 0.8576], ["O", 0.4377, 0.2838, 0.4718], ["O", 0.9049, 0.7585, 0.4458], ["Si", 0.8937, 0.292, 0.3738], ["In", 0.2277, 0.1025, 0.3851], ["Si", 0.5831, 0.6986, 0.6488], ["O", 0.206, 0.7064, 0.7524], ["O", 0.8496, 0.5212, 0.4856], ["O", 0.5028, 0.7719, 0.7807], ["In", 0.1979, 0.4763, 0.5309], ["O", 0.9183, 0.3652, 0.4255], ["Si", 0.0217, 0.6752, 0.6116], ["O", 0.4259, 0.4202, 0.2917], ["Si", 0.8887, 0.3243, 0.8341], ["O", 0.0734, 0.0291, 0.4366], ["O", 0.3747, 0.6724, 0.5359], ["Si", 0.277, 0.305, 0.3155], ["O", 0.5509, 0.3473, 0.3534], ["O", 0.6583, 0.312, 0.641], ["Si", 0.0564, 0.37, 0.2802], ["O", 0.7106, 0.0883, 0.5667], ["O", 0.4504, 0.7282, 0.662], ["O", 0.5142, 0.5481, 0.6262], ["O", 0.078, 0.8668, 0.5205], ["O", 0.5265, 0.1233, 0.5106], ["O", 0.0058, 0.1648, 0.7295], ["O", 0.6243, 0.2477, 0.427], ["O", 0.8237, 0.8851, 0.3882], ["Si", 0.6363, 0.5872, 0.7376], ["Si", 0.8416, 0.6819, 0.2696], ["Si", 0.1953, 0.6459, 0.3113], ["O", 0.6121, 0.0213, 0.9013], ["O", 0.4725, 0.2131, 0.8078], ["Si", 0.3528, 0.2856, 0.521], ["Si", 0.7578, 0.0385, 0.8802], ["In", 0.4452, 0.4758, 0.4328], ["O", 0.8539, 0.1324, 0.3845], ["O", 0.1924, 0.9817, 0.6058], ["O", 0.7006, 0.5568, 0.2929], ["O", 0.0233, 0.3577, 0.3377], ["Si", 0.09, 0.2956, 0.6114], ["O", 0.938, 0.2619, 0.6344], ["O", 0.6627, 0.7116, 0.7004], ["In", 0.4972, 0.74, 0.3699], ["Si", 0.6831, 0.3551, 0.3815], ["O", 0.6101, 0.2185, 0.7292], ["In", 0.3823, 0.2907, 0.7646], ["O", 0.8671, 0.4134, 0.713], ["O", 0.8587, 0.3024, 0.5168], ["O", 0.1756, 0.2343, 0.6366], ["O", 0.5632, 0.0287, 0.7906], ["O", 0.4709, 0.5115, 0.7518], ["O", 0.9266, 0.2945, 0.2437], ["O", 0.7308, 0.9552, 0.8294], ["O", 0.2877, 0.3277, 0.3767], ["Si", 0.1204, 0.9922, 0.5569], ["Si", 0.9097, 0.911, 0.4387], ["O", 0.1804, 0.4733, 0.612], ["O", 0.0632, 0.2635, 0.5535], ["H", 0.1328, 0.0589, 0.2629], ["H", 0.9468, 0.5704, 0.2367], ["H", 0.8807, 0.062, 0.1852], ["H", 0.8804, 0.1937, 0.2373], ["H", 0.9056, 0.0436, 0.9363], ["H", 0.3786, 0.7554, 0.8366], ["H", 0.8999, 0.5116, 0.8715], ["H", 0.5233, 0.9385, 0.8938]]}, "structure_after_r2scan": {"lattice_angstrom": [[11.0, 0.0, 0.0], [-5.5, 9.526, 0.0], [0.0, 0.0, 27.69]], "sites_fractional": [["Mo", 0.1942, 0.653, 0.0666], ["S", 0.8602, 0.3198, 0.0104], ["S", 0.8607, 0.3199, 0.1235], ["Mo", 0.3608, 0.9863, 0.0669], ["S", 0.0272, 0.6534, 0.0105], ["S", 0.0284, 0.6529, 0.1232], ["Mo", 0.1951, 0.1526, 0.067], ["S", 0.8605, 0.8192, 0.011], ["S", 0.861, 0.8194, 0.124], ["Mo", 0.3603, 0.4858, 0.067], ["S", 0.0271, 0.1525, 0.0111], ["S", 0.0285, 0.1543, 0.1228], ["Mo", 0.5266, 0.8188, 0.0671], ["S", 0.1941, 0.4862, 0.0103], ["S", 0.1937, 0.4866, 0.1233], ["Mo", 0.5275, 0.3198, 0.0671], ["S", 0.1941, 0.986, 0.0106], ["S", 0.1947, 0.9863, 0.1236], ["Mo", 0.6941, 0.653, 0.0674], ["S", 0.361, 0.3195, 0.0106], ["S", 0.3609, 0.3195, 0.1236], ["Mo", 0.8599, 0.9853, 0.0674], ["S", 0.5274, 0.6526, 0.0108], ["S", 0.5267, 0.6523, 0.1237], ["Mo", 0.6939, 0.1532, 0.067], ["S", 0.3612, 0.82, 0.0104], ["S", 0.36, 0.8192, 0.1233], ["Mo", 0.8608, 0.4865, 0.067], ["S", 0.5275, 0.1533, 0.0106], ["S", 0.5273, 0.1529, 0.1235], ["Mo", 0.0277, 0.8199, 0.0673], ["S", 0.6941, 0.4868, 0.0108], ["S", 0.6943, 0.4862, 0.1236], ["Mo", 0.027, 0.3205, 0.0668], ["S", 0.6936, 0.9855, 0.0114], ["S", 0.6921, 0.9856, 0.1233], ["Si", 0.9167, 0.4435, 0.478], ["O", 0.4348, 0.339, 0.5595], ["Si", 0.5538, 0.4735, 0.3206], ["O", 0.3682, 0.2453, 0.6925], ["O", 0.8256, 0.9451, 0.4864], ["In", 0.4563, 0.353, 0.6303], ["In", 0.0314, 0.4731, 0.6701], ["Si", 0.6317, 0.9401, 0.7819], ["O", 0.767, 0.3087, 0.3493], ["O", 0.7635, 0.5115, 0.399], ["O", 0.7449, 0.6644, 0.783], ["Si", 0.0736, 0.7561, 0.3435], ["O", 0.0651, 0.6076, 0.3588], ["O", 0.121, 0.8598, 0.3888], ["O", 0.2966, 0.7136, 0.8582], ["O", 0.1545, 0.3009, 0.2804], ["O", 0.0775, 0.5688, 0.4845], ["O", 0.0009, 0.7784, 0.8264], ["O", 0.9102, 0.6354, 0.2297], ["O", 0.7369, 0.302, 0.8087], ["Si", 0.8937, 0.0108, 0.7257], ["O", 0.8539, 0.9957, 0.9092], ["Si", 0.1296, 0.7842, 0.716], ["Si", 0.4314, 0.7688, 0.4812], ["O", 0.3207, 0.8056, 0.4602], ["Si", 0.9133, 0.7757, 0.7796], ["O", 0.2124, 0.307, 0.7897], ["O", 0.1188, 0.5285, 0.2721], ["O", 0.3207, 0.634, 0.3359], ["O", 0.1138, 0.7026, 0.6639], ["O", 0.1991, 0.7906, 0.3035], ["O", 0.4488, 0.9419, 0.5848], ["O", 0.9347, 0.9289, 0.765], ["In", 0.331, 0.7355, 0.5985], ["Si", 0.7907, 0.9898, 0.3544], ["In", 0.1351, 0.705, 0.8247], ["O", 0.6156, 0.5666, 0.4639], ["O", 0.2046, 0.9491, 0.7124], ["O", 0.1515, 0.7297, 0.5736], ["In", 0.7904, 0.3124, 0.5892], ["O", 0.9331, 0.7398, 0.32], ["O", 0.5657, 0.9132, 0.5013], ["O", 0.2347, 0.1291, 0.3156], ["O", 0.6513, 0.4734, 0.7123], ["O", 0.1968, 0.1428, 0.5205], ["O", 0.0626, 0.9906, 0.2439], ["Si", 0.909, 0.961, 0.2584], ["Si", 0.6985, 0.3606, 0.6947], ["O", 0.4617, 0.6869, 0.4379], ["Si", 0.5533, 0.0155, 0.5412], ["O", 0.1736, 0.4551, 0.7193], ["O", 0.9346, 0.9706, 0.6715], ["O", 0.0008, 0.358, 0.7911], ["In", 0.1816, 0.0829, 0.6665], ["O", 0.3309, 0.0443, 0.4369], ["O", 0.6359, 0.9283, 0.3326], ["In", 0.1514, 0.8253, 0.462], ["O", 0.7146, 0.8268, 0.6154], ["O", 0.8676, 0.2232, 0.8703], ["In", 0.3643, 0.6461, 0.7327], ["O", 0.5502, 0.5813, 0.3602], ["In", 0.8812, 0.1174, 0.5237], ["O", 0.8534, 0.0375, 0.2207], ["O", 0.2955, 0.402, 0.4872], ["O", 0.9042, 0.02, 0.3121], ["O", 0.933, 0.7674, 0.6185], ["O", 0.9208, 0.5213, 0.6105], ["O", 0.7378, 0.9865, 0.7344], ["Si", 0.7634, 0.5892, 0.4496], ["O", 0.9686, 0.7195, 0.7347], ["Si", 0.8809, 0.8826, 0.6191], ["O", 0.7992, 0.793, 0.2542], ["O", 0.9664, 0.9955, 0.5759], ["Si", 0.1002, 0.3212, 0.7584], ["Si", 0.4734, 0.1646, 0.4609], ["Si", 0.5878, 0.1928, 0.7826], ["O", 0.9565, 0.4987, 0.8537], ["O", 0.4311, 0.2868, 0.4689], ["O", 0.886, 0.7549, 0.4469], ["Si", 0.8878, 0.291, 0.3765], ["In", 0.2098, 0.0873, 0.3881], ["Si", 0.5878, 0.708, 0.6493], ["O", 0.207, 0.7204, 0.7506], ["O", 0.8181, 0.511, 0.4872], ["O", 0.5062, 0.7812, 0.7798], ["In", 0.1845, 0.4885, 0.5189], ["O", 0.9125, 0.3638, 0.4288], ["Si", 0.0255, 0.6891, 0.6098], ["O", 0.4136, 0.4028, 0.2888], ["Si", 0.8849, 0.3359, 0.8304], ["O", 0.0404, 0.0369, 0.4294], ["O", 0.3735, 0.6695, 0.5306], ["Si", 0.2677, 0.2904, 0.3152], ["O", 0.5427, 0.3411, 0.3519], ["O", 0.6476, 0.3252, 0.6376], ["Si", 0.0489, 0.3618, 0.2847], ["O", 0.712, 0.1023, 0.5654], ["O", 0.4529, 0.7331, 0.6617], ["O", 0.5257, 0.5585, 0.6268], ["O", 0.0698, 0.8717, 0.5193], ["O", 0.5187, 0.1246, 0.5117], ["O", 0.0061, 0.1777, 0.7276], ["O", 0.6082, 0.2357, 0.4256], ["O", 0.782, 0.8732, 0.3932], ["Si", 0.6376, 0.598, 0.738], ["Si", 0.836, 0.675, 0.2721], ["Si", 0.1882, 0.6384, 0.3169], ["O", 0.627, 0.0386, 0.9029], ["O", 0.468, 0.2194, 0.804], ["Si", 0.3366, 0.2935, 0.5139], ["Si", 0.7684, 0.0535, 0.8789], ["In", 0.4329, 0.4744, 0.4249], ["O", 0.8359, 0.1284, 0.3868], ["O", 0.2028, 0.011, 0.6017], ["O", 0.6901, 0.5384, 0.2874], ["O", 0.0228, 0.3511, 0.3429], ["Si", 0.102, 0.3213, 0.6072], ["O", 0.9476, 0.2803, 0.6303], ["O", 0.6715, 0.7235, 0.7001], ["In", 0.5097, 0.7485, 0.3654], ["Si", 0.6719, 0.3493, 0.3817], ["O", 0.6029, 0.2188, 0.7249], ["In", 0.3822, 0.306, 0.7631], ["O", 0.8575, 0.4143, 0.7081], ["O", 0.8758, 0.3243, 0.5196], ["O", 0.1887, 0.2609, 0.6334], ["O", 0.5589, 0.0351, 0.7889], ["O", 0.4716, 0.5259, 0.7513], ["O", 0.9121, 0.2868, 0.2514], ["O", 0.7334, 0.9688, 0.828], ["O", 0.2796, 0.3204, 0.3753], ["Si", 0.1186, 0.0036, 0.5535], ["Si", 0.8882, 0.9067, 0.4399], ["O", 0.186, 0.4971, 0.6078], ["O", 0.0747, 0.2834, 0.5496], ["H", 0.1378, 0.0396, 0.268], ["H", 0.9582, 0.5841, 0.2364], ["H", 0.9063, 0.0672, 0.191], ["H", 0.8752, 0.1893, 0.2412], ["H", 0.9089, 0.0478, 0.9368], ["H", 0.375, 0.747, 0.8358], ["H", 0.8913, 0.5184, 0.8706], ["H", 0.5464, 0.9474, 0.9082]]}, "definitions": "The barrier for holes is the channel's valence edge less the insulator's, and that for electrons is the insulator's conduction edge less the channel's. By our own rule, the glass's valence edge passes over one filled level for every 20 anions, which in oxides usually puts it 0.2 to 0.7 eV under the highest, and with nitrogen can put it further. Its conduction edge passes over up to as many empty levels that are spread over fewer than ten atoms.", "run_times": ["r²SCAN and HSE06 on the channel in our DFT code, 2 runs (3 to 12 atoms): 8 to 30 s each on 16 vCPUs (AMD EPYC, Intel Xeon).", "melt, quench and vibrations of the glass with PET-MAD, 6 runs (114 atoms): 982 to 2,433 s each on 4 vCPUs (AMD EPYC, Intel Xeon).", "r²SCAN relaxation of the glass in our DFT code, 6 runs (114 atoms): 169 to 871 s each on 16 vCPUs (AMD EPYC).", "levels of the glass in our DFT code, once with HSE06 and twice with dielectric-dependent PBE0, 6 runs (114 atoms): 224 to 429 s each on 16 vCPUs (AMD EPYC, Intel Xeon).", "melt and quench of the film with PET-MAD, 16 runs (143 atoms): 878 to 2,647 s each on 4 vCPUs (AMD EPYC, Intel Xeon).", "relaxation of the sheet on the film with PET-MAD and D3, 16 runs (179 atoms): 324 to 629 s each on 4 vCPUs (AMD EPYC).", "r²SCAN+rVV10 relaxation of the stack in our DFT code, 16 runs (179 atoms): 56 to 141 s each on 16 vCPUs (AMD EPYC, Intel Xeon)."]}